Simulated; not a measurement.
{"formula": "CaAgAuIn", "space_group": "F-43m", "property": "orbital make-up of the electronic states", "method": {"name": "r²SCAN, with Löwdin's projections of the states", "program": "our DFT code", "known_error": "In our tests on 61 crystals, our DFT code and VASP agreed within 0.05 eV on a centre and 1 point on a share nine times in ten, but another choice of orbitals often changes a share by 10 to 60% of itself, and typically moves a centre by 0.1 eV, or by 0.3 for an early metal's d and 0.7 for a metal's p."}, "notes": ["Our DFT code projects the states on free atoms' orbitals, made orthogonal by Löwdin's method, and our own script averages over energy, so counts and shares are approximate.", "A shell's centre is the mean energy of the middle 80% of its filled states, over all its element's atoms, and its marks are the means around their 10% and 90% points. Its count includes its share of the bonds, so a formally empty shell has one too.", "Energies are from the Fermi level, and states are counted down to −12 eV, or −17 for In 5s and In 5p. A shell may have gaps between its marks, so its centre is a mean and needn't be a level. Weight in a distant band can pull a mark far out, and the centre too.", "Densities of states are of both spins, and are converged to about 5%, except beside narrow peaks and in dips. Those at the Fermi level are averaged over about 0.1 eV, so beside a steep edge they take in its tail.", "The rest of the states lies in shells that aren't named, such as most elements' outer s, or in no orbital, as between the atoms. Most metals' empty p shells aren't projected on, so their neighbours' counts and shares take in part of that weight.", "The empty d shell of Ca is projected on for the shares, and not for the counts.", "The d shell of Ca is wide enough to take in part of the neighbours' states, so its weight at the Fermi level can be too high.", "These states are calculated without spin–orbit coupling, which would split Au 5d and In 5p."], "values": {"filled_shells": {"Ag 4d": {"electrons_per_atom": 9.9, "centre_eV": -5.12, "lower_mark_eV": -5.7, "upper_mark_eV": -4.3}, "Au 5d": {"electrons_per_atom": 9.7, "centre_eV": -4.63, "lower_mark_eV": -5.4, "upper_mark_eV": -3.8}, "In 5s": {"electrons_per_atom": 1.5, "centre_eV": -5.59, "lower_mark_eV": -7.7, "upper_mark_eV": -1.4}, "In 5p": {"electrons_per_atom": 2.8, "centre_eV": -2.58, "lower_mark_eV": -5.6, "upper_mark_eV": -0.3}}, "states_at_the_fermi_level_per_eV_per_atom": 0.38, "mean_states_per_eV_per_atom_in_ranges_from_the_fermi_level": {"−1.5 to 0 eV": 0.36, "−0.3 to 0 eV": 0.37, "0 to 0.3 eV": 0.38, "0 to 1.5 eV": 0.3}, "shares_at_the_fermi_level_percent": {"In 5p": 44, "Ca 3d": 27, "Au 5d": 5, "In 5s": 3, "Ag 4d": 3, "the rest": 18}, "states_at_the_fermi_level_per_eV_per_atom_of_its_element": {"Ca 3d": 0.4, "Ag 4d": 0.045, "Au 5d": 0.08, "In 5s": 0.053, "In 5p": 0.66}}, "structure": {"cell": {"a": 6.981}, "sites": [["Ca", "4a", 0, 0, 0], ["Ag", "4c", 0.25, 0.25, 0.25], ["Au", "4d", 0.75, 0.75, 0.75], ["In", "4b", 0.5, 0.5, 0.5]], "relaxed_in": "r²SCAN", "starting_structure": "a calculated one from the Alexandria database"}, "ground_state": {"method": "r²SCAN", "program": "our DFT code", "energy_above_hull_meV_per_atom": 87, "magnetic_order": "none"}, "notes_on_the_results": {"notes": ["Within 1.5 eV of the Fermi level the density of states, per eV and atom and averaged over about 0.1 eV, is highest (0.40) at +0.35 eV. Within 1.5 eV of the Fermi level it is lowest (0.22) at +1.25 eV."]}, "run_times": {"this_property": ["Our DFT code, r²SCAN single point with density of states, 2 runs (4 atoms, 9×9×9 k-mesh, 16×16×16 k-mesh for the density of states): 18 to 21 s each on 4 vCPUs (AMD EPYC).", "Of these, the runs added for the analysis of the shells (methods run: r²SCAN) used 84 vCPU-seconds.", "Of these, the runs added for the analysis of the Fermi level (methods run: r²SCAN) used 72 vCPU-seconds.", "A calculation may also rest on runs that weren't added for it."]}}